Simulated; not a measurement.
{"formula": "HgCdTe2", "space_group": "P-4m2", "property": "core-level shift in X-ray photoemission", "of": {"line": "Hg 4f", "reference": "mercury, in space group 166"}, "method": {"name": "r²SCAN without spin–orbit coupling, with a core electron taken out of one atom in a supercell of 32 atoms, and the valence electrons relaxed (ΔSCF). Our own script subtracts the reference crystal's result", "program": "VASP 6.6.1, with our DFT code and pydefect 0.10.1 for a charged supercell's images", "known_error": "In our tests on 31 lines of mostly covalent crystals with a gap and no oxygen or halogen, it missed the measured shifts by 0.3 eV on average, usually too high, and by about 0.9 in diamond, AlN and ZnS, while in ionic oxides most shifts were about 1 eV too high."}, "notes": ["The hole leaves the supercell charged. The screening part includes a correction of +0.19 eV for its periodic images, with the electrons' permittivity of 10.6 to 10.8 that our DFT code gives in r²SCAN.", "Counted from the valence band's top, as the known error's measurements of such crystals are too, a shift tells as much of that top as of the atom's charge. Counted from the Fermi level, as most spectra are, the line would lie higher by up to that top's real distance from the conduction band. The top is r²SCAN's, whose error differs between kinds of state, so a small shift between two crystals with unlike tops may be the functional's.", "If the valence band's top is mainly of the p states of Te, spin–orbit coupling would raise it, and the shift with it, by tenths of an eV.", "A positive shift is a higher binding energy than the reference's. The initial-state part is from the level's depth in the ground state, and the screening part is positive where the hole is screened less well than in the reference. Satellites, vibrations and surfaces are left out.", "The level's depth is from the crystal's own cell, and the screening part from two runs of the supercell with the same settings, with the hole and without. There the hole's atom is a species of its own, and the others may have softer PAW files.", "The reference was calculated at its measured structure.", "The remaining notes are on the crystal's structure and ground state.", "The ground state's two gaps alone don't show whether spin–orbit coupling has inverted the bands.", "With spin–orbit coupling a gap in r²SCAN+rVV10 is usually too narrow, unless the bands are inverted, so it needn't be nearer the real one than the gap without."], "caution": "The crystal's structure or ground state is in some doubt; see the notes after the results.", "structure": {"cell": {"a": 4.615, "c": 6.511}, "sites": [["Hg", "1a", 0, 0, 0], ["Cd", "1c", 0.5, 0.5, 0.5], ["Te", "2g", 0, 0.5, 0.2511]], "relaxed_in": "r²SCAN+rVV10", "starting_structure": "an ordered model of a disordered alloy, made by putting other elements into a structure from the Materials Project or the Crystallography Open Database and relaxing it with the learned potential PET-OMat"}, "values": {"binding_energy_from_the_valence_band_top_eV": 99.77, "binding_energy_shift_eV": -0.13, "initial_state_part_eV": -0.57, "screening_part_eV": 0.44, "counted_from": "the valence band's top", "reference_counted_from": "the Fermi level"}, "ground_state": {"method": "r²SCAN+rVV10", "program": "our DFT code", "energy_above_hull_meV_per_atom": 5, "magnetic_order": "none"}, "notes_on_the_results": {"notes": ["The remaining notes are on the crystal's structure and ground state.", "In r²SCAN+rVV10, a gap as narrow as this crystal's is often half the real one, or less."]}, "run_times": {"this_property": ["Our DFT code, r²SCAN DFPT permittivity and Born charges with their ground state (4 atoms, 256 k-points, 1,372-point k-mesh for the density and further k-points of its own for the field's response): 79 s on 4 vCPUs (AMD EPYC).", "pydefect, image-charge correction: 2 s on 4 vCPUs (AMD EPYC).", "Its runs, timed or not, include those on its reference."]}}